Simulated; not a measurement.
{"formula": "Ba2Bi2O2S3", "space_group": "C2/m", "property": "surface energy and band edges", "of": {"face": "(0 0 1)", "termination": "half a plane of S, with Bi at 1.04 Å beneath it as cut"}, "method": {"name": "r²SCAN+rVV10 on a slab, with HSE06 for the band edges that are marked so", "program": "dft", "known_error": "In our tests on ten faces, ionisation energies were on average 0.4 eV off in HSE06 and 0.8 in r²SCAN, and up to 1.1 and 1.7 too low (MgO), and seven faces' affinities 0.3 and 0.4 eV off on average, and up to 0.9 and 1.2; the surface energy is untested."}, "notes": ["The cut leaves half of one plane on each side, and a face that ends in a whole plane can have very different values.", "The cut breaks 7.2 Bi–S (2.91 Å) and 3.6 Ba–S (3.24 Å) bonds per nm², for the two new faces together.", "The slab is bare and stoichiometric. A learned potential (PET-OMat) chose its cut and starting positions, from which r²SCAN+rVV10 relaxed it, with its middle held. A reconstruction may have been missed.", "The remaining notes are on the crystal's structure and ground state.", "Without spin–orbit coupling, the gap in r²SCAN+rVV10 of a compound of Pb, Bi or Po can be far wider than the real one, as it is in PbTe and Bi₂Te₃.", "With spin–orbit coupling a gap in r²SCAN+rVV10 is usually too narrow, so it needn't be nearer the real one than the gap without."], "values": {"surface_energy_J_per_m2": 0.57, "ionisation_energy_eV": 5.25, "electron_affinity_eV": 3.37, "ionisation_energy_hse06_eV": 5.43, "electron_affinity_hse06_eV": 3.2, "gap_at_face_eV": 1.88, "tensile_surface_stress_averaged_over_directions_N_per_m": -0.1, "outer_atoms_move_out_from_slab_middle_A": {"S": 0.0}}, "structure": {"cell": {"a": 13.59, "b": 4.06, "c": 9.697, "beta": 124.8}, "sites": [["Ba", "4i", 0.0911, 0, 0.3905], ["Bi", "4i", 0.3139, 0, 0.8697], ["O", "4i", 0.3147, 0, 0.6573], ["S", "2a", 0, 0, 0], ["S", "4i", 0.3581, 0, 0.2723]], "relaxed_in": "r²SCAN+rVV10", "starting_structure": "a calculated one, made by putting other elements into a structure from the Materials Project or the Crystallography Open Database and relaxing it with the learned potential PET-OMat", "slab": {"atoms": 54, "thickness_A": 23.9, "surface_cell": {"a": 7.09, "b": 8.12, "gamma": 73.4}}}, "ground_state": {"method": "r²SCAN+rVV10", "program": "dft", "energy_above_hull_meV_per_atom": 0, "magnetic_order": "none"}, "notes_on_the_results": {"notes": ["The values leave out spin–orbit coupling, which takes the crystal's gap from 1.88 to 1.48 eV, and can move both band edges."]}, "run_times": {"this_property": ["The learned potential PET-OMat, first guess at the structure, which DFT may not use (9 atoms): 6 s on 4 vCPUs (AMD EPYC).", "The learned potential PET-OMat, screening and relaxations of candidate slabs, 3 runs (at most 128 atoms): from 24 s (1 face) to 3.2 min (14 faces) on 16 vCPUs (AMD EPYC), summing to 4.5 min.", "r²SCAN+rVV10 relaxation in a fixed cell, 8 runs (cell with vacuum): from 14 s (18 atoms, 8 k-points, 8 steps) to 97 s (81 atoms, 4 k-points, 8 steps) on 16 vCPUs, summing to 6.8 min.", "r²SCAN+rVV10 single point, 4 runs: from 13 s (9 atoms, 72 k-points) to 35 s (18 atoms, 15 k-points, cell with vacuum) on 4 vCPUs (Intel Xeon), summing to 87 s.", "r²SCAN+rVV10 single point, 12 runs: from 7 s (9 atoms, 153 k-points) to 69 s (81 atoms, 6 k-points, cell with vacuum) on 16 vCPUs, summing to 6.0 min.", "r²SCAN+rVV10 single point with band energies, 4 runs (cell with vacuum): from 36 s (27 atoms, 15 k-points, bands at 32 k-points) to 2.0 min (54 atoms, 9 k-points, bands at 20 k-points) on 16 vCPUs, summing to 5.8 min.", "r²SCAN+rVV10 single point with band energies, 2 runs (9 atoms, bands at 1 k-point): 11 s (36 k-points) and 13 s (54 k-points) on 4 vCPUs (Intel Xeon).", "HSE06 single point with band energies (9 atoms, 54 k-points, bands at 4 k-points): 20 s on 16 vCPUs (Intel Xeon).", "HSE06 single point, 4 runs (cell with vacuum): from 38 s (18 atoms, 9 k-points) to 2.9 min (54 atoms, 4 k-points) on 16 vCPUs, summing to 6.8 min.", "Together these used 8.2 vCPU-hours.", "These runs were for 4 cuts of its faces together."]}}